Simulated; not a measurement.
{"formula": "Bi5O7(NO3)", "space_group": "P2_1/c", "property": "point defect", "of": {"defect": "Zr on Bi's site", "site": ["Bi", "4e", 0.3476, 0.6879, 0.905]}, "method": {"name": "HSE06 supercell at one k-point, with the atoms held where r²SCAN left them after a search in PBEsol, and corrected for its size", "program": "VASP 6.6.1, with our DFT code for the band gap and the permittivities, and pydefect 0.10.1 for the correction"}, "notes": ["Only the nearest neighbours are listed, so longer bonds may be left out.", "In such a compound of Bi, HSE06's gap may be too wide as well as too narrow, and the levels' depths err with it."], "caution": "Some of these results are doubtful; see the notes after them.", "structure": {"cell": {"a": 8.644, "b": 23.362, "c": 5.559, "beta": 108.34}, "sites": [["Bi", "4e", 0.0013, 0.2014, 0.1984], ["Bi", "4e", 0.3018, 0.5613, 0.4132], ["Bi", "4e", 0.3476, 0.6879, 0.905], ["Bi", "4e", 0.3478, 0.189, 0.8778], ["Bi", "4e", 0.3622, 0.0615, 0.4013], ["N", "4e", 0.0035, 0.0741, 0.6867], ["O", "4e", 0.0692, 0.6105, 0.9789], ["O", "4e", 0.0685, 0.5302, 0.7821], ["O", "4e", 0.145, 0.7453, 0.6602], ["O", "4e", 0.1496, 0.083, 0.8171], ["O", "4e", 0.1596, 0.234, 0.6006], ["O", "4e", 0.2525, 0.641, 0.529], ["O", "4e", 0.3986, 0.1455, 0.5705], ["O", "4e", 0.4579, 0.5291, 0.7729], ["O", "4e", 0.4805, 0.7427, 0.7164], ["O", "4e", 0.4877, 0.5968, 0.2937]], "relaxed_in": "r²SCAN", "starting_structure": "a measured one from the Crystallography Open Database"}, "values": {"host_band_gap_eV": 3.91, "stable_charges": [1, 0], "further_charges_may_be_stable": true, "transition_levels": [{"charges": "+1/0", "above_valence_band_eV": 3.31, "below_conduction_band_eV": 0.6}]}, "ground_state": {"method": "r²SCAN", "program": "our DFT code", "energy_above_hull_meV_per_atom": 0, "magnetic_order": "none"}, "notes_on_the_results": {"notes": ["Charges from +1 to −1 were calculated, in a supercell of 128 atoms whose images lie 8.7 Å apart. There, at one mean-value k-point, away from Γ, VASP relaxed 13 defect structures with PBEsol, and then, with r²SCAN, the best at each charge that the defect held. A relaxation stops, often at its first step in the second functional, once it is predicted to gain under 4 meV more in the first or 8 meV in the second, and that gain is counted. One that runs out of steps may have up to 50 meV left. The size correction (after Kumagai and Oba) uses a static permittivity of 18 to 24 by axis. Of three sites it is on the one that is lowest at a charge of +1, by 0.10 and 0.87 eV in PBEsol. Its other charges were started only there, and on another site its levels may differ. Of the five sites that Bi has, only three were calculated.", "VASP then ran HSE06 on two of the defect's structures and on the perfect cell, with the atoms held. Those are the states that were stable in r²SCAN or might become so, with any other spin that lay lowest in PBEsol but that neither of the two could hold, and the hybrid hasn't tested any other charge. The valence-band top is the perfect cell's highest level, moved by r²SCAN's step from its k-point to the true top, and the gap of 3.9 eV is HSE06's by our DFT code. These values leave out spin–orbit coupling, which narrows the ground state's gap by 0.06 eV.", "As the Fermi level rises through the gap, the defect's charge goes from +1 to 0. (+1/0) lies 3.31 eV above the valence-band top and 0.60 eV below the conduction-band bottom. No negative state was found to be stable in the gap (but no starting structure put a second electron into the first one's distortion).", "Counting from the valence-band top, the study from r²SCAN's energies, in the same gap, has (+1/0) at 2.67 eV. That study's energy at a charge of 0 isn't plain r²SCAN's, whose self-interaction tends to spread a carrier. The trapped electron's energy is taken from its orbital, as calculated in the same structure without that carrier. Not all of that study's levels are settled.", "At a charge of +1, it has 6 O at 2.06 to 2.43 Å, where Bi had 5 O at 2.19 to 2.38 Å. At a charge of 0, with one unpaired electron and 71% of the atoms' spin on one N and one O, it has 6 O at 2.06 to 2.35 Å, where Bi had 5 O at 2.19 to 2.38 Å, and lies 0.3 Å off the site, and 2 O atoms have moved 0.7 Å off their sites.", "At a charge of 0, HSE06 leaves a force of 0.8 eV/Å, net of any in the perfect cell, on an atom, so that state might gain up to some tenths of an eV by relaxing. With self-interaction taken out, the study in r²SCAN traps an electron 1.24 eV from the conduction-band bottom, at a charge of 0. Methods can differ by half an eV or more on such a carrier, even on one structure.", "Where Zr has a partly filled d or f shell, its levels are less sure, since its structures and spins come from semilocal functionals, and a hybrid too can misplace such a shell. At a charge of −1 the extra electrons spread widely from each of the search's usual starting structures that settled in PBEsol, whose conduction band lies too low. A DX centre isn't ruled out.", "The remaining notes are on the crystal's structure and ground state.", "Without spin–orbit coupling, a wide gap in r²SCAN of an oxide of Bi is typically within about 10% of the measured edge of absorption."], "on_the_method": {"known_error": "Twenty donors' levels were 0.13 eV from measured ones on average, but the eight deeper than 0.1 eV were 0.3 off and the worst 1.2."}}, "run_times": {"this_property": ["Our DFT code, r²SCAN single point, 2 runs (64 atoms): 11 s (12 k-points) and 36 s (40 k-points) on 16 vCPUs (AMD EPYC).", "Our DFT code, HSE06 single point with band energies (64 atoms, 6 k-points, bands at 1 k-point): 5.1 min on 32 vCPUs (AMD EPYC).", "Our DFT code, r²SCAN single point with band energies (64 atoms, 20 k-points, bands at 4 k-points): 26 s on 16 vCPUs (AMD EPYC).", "Our DFT code, r²SCAN DFPT Γ-point phonons, permittivity and Born charges with their ground state (64 atoms, 12 k-points, further k-points of its own for the field's response): 8.8 min on 16 vCPUs (AMD EPYC).", "Our DFT code, r²SCAN DFPT Γ-point phonons with their ground state (64 atoms, 40 k-points): 58 min on 16 vCPUs (AMD EPYC).", "pydefect, finite-size charge corrections, 20 runs: 2 to 10 s each on 4 vCPUs, summing to 75 s.", "Its runs, timed or not, include those on the perfect crystal, and the semilocal search for the defect's structures."]}}